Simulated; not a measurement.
{"formula": "Cs3Sb2Cl9", "space_group": "P-3m1", "property": "the band gap in LAK, TASK, mTASK or HLE17, semilocal stand-ins for a hybrid", "method": {"name": "a meta-GGA made for gaps, starting from the crystal as relaxed in r²SCAN+rVV10", "program": "VASP 6.6.1", "settings": {"functional": "HLE17"}, "run_in": "HLE17", "in_general": "Each meta-GGA is self-consistent on the ground state's structure and magnetic order, without spin–orbit coupling. Against measured gaps, our mean signed errors for s–p semiconductors and for insulators over 4.5 eV were: TASK +0.1 and −0.5 eV, mTASK +0.4 and +0.5, LAK −0.2 and −2.4, HLE17 −0.3 and −1.7, and r²SCAN −0.6 and −2.5. All were low for oxides with empty d shells, and TASK averaged −0.7 in oxides and fluorides. VASP gives the levels, and our own scripts find the band edges. Any check in GPAW calls Libxc through a wrapper of our own for LAK and HLE17, and makes some of its PAW files afresh.", "caveats": ["HLE17's authors scaled its exchange and correlation empirically, partly to match semiconductors' measured band gaps, and this crystal may have been among those used."]}, "values": {"band_gap_in_HLE17_in_eV": 2.91, "excess_of_the_least_direct_gap_over_the_band_gap_in_HLE17_in_eV": 0.08}, "structure": {"cell": {"a": 7.497, "c": 9.232}, "sites": [["Cs", "1a", 0, 0, 0], ["Cs", "2d", "1/3", "2/3", 0.3311], ["Sb", "2d", "1/3", "2/3", 0.8094], ["Cl", "3e", 0.5, 0, 0], ["Cl", "6i", 0.1714, 0.8286, 0.6611]], "relaxed_in": "r²SCAN+rVV10", "starting_structure": "a measured one from the Crystallography Open Database"}, "notes_on_the_results": {"notes": ["Band gap in HLE17, by VASP, on the structure that r²SCAN+rVV10 gave: 2.91 eV, indirect, from Γ to a point near k = (0, 0.17, 0.42). The least direct gap is 2.99 eV, at Γ. Here k is in the reciprocal axes of the conventional cell.", "Band gap in r²SCAN+rVV10 itself, by our DFT code in the ground state: 2.44 eV, indirect, from Γ to a point near k = (0, 0.17, 0.42)."]}, "run_times": {"this_calculation": ["VASP, HLE17 ground state and band-edge search (14 atoms, 18 k-points): 4.5 min on 16 vCPUs (AMD EPYC)."]}}